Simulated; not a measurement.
{"property": "XPS core-level shifts at a defect", "host": "orthorhombic Si₂N₂O", "formula": "Si2N2O", "space_group": "Cmc2_1", "defect": "Al on a site of Si", "symbol": "Al_Si(-1)", "charge": -1, "series": ["Core-level shifts of the host's atoms around a guest on a site of Si in orthorhombic Si₂N₂O"], "method": "Every value is calculated by DFT, and not measured, in the plane-wave PAW program VASP 6.6.1. The cell has 160 sites, on a lattice from r²SCAN in our DFT code, with one mean-value k-point, a cutoff of 410 eV and the PAW files Al_GW, N, O and Si_GW. The start is the lowest state of this charge in an earlier search of many sites, shapes and spins, in r²SCAN and HSE06. Its relaxation is in the meta-GGA r²SCAN, as a closed shell. That state's bonds, charges and core levels are used to choose at most three atoms, within 5.5 Å of the defect. On that structure, r²SCAN, the screened hybrid HSE06 and the GGA PBEsol give each one's binding energy as the difference of two total energies (ΔSCF), without and with a whole core hole. Its electron leaves the cell, the valence electrons relax, and the atoms and the other core electrons are held. The hole has no spin, and there is no spin–orbit coupling. Such an energy holds a constant of the PAW file, so only its shift is given, from a reference in the same supercell. Our own code aligns each cell with the perfect one by its far atoms' core levels, and takes out the potential of a charged defect's images, as Kumagai and Oba's point charges (Phys. Rev. B 89, 195205) in the crystal's calculated static permittivity. Bader charges are from critic2, with the smooth valence density summed in the whole density's basins, so they can differ from all-electron ones. The warm-ups start from neutral atoms' density, which in a charged cell draws a harmless warning from VASP's mixer (BRMIX).", "definitions": "A positive shift is to a higher binding energy. It's that between two peaks of one sample, with one Fermi level, in the limit of few defects. A defect that moves the Fermi level also moves all the peaks together, which isn't counted. A charged defect's own potential is counted, with no screening by free carriers or by a nearby defect of the other sign. The initial-state part is from the Kohn–Sham core level in the ground state, and the screening part is the rest, which is negative where the electrons screen the hole better than at the reference. The final state is the one that an SCF with a closed shell reached, and there are no satellites, widths or intensities. Few atoms lie beside a dilute defect, so a shift doesn't show that its peak could be seen. A small v is a vacancy.", "lab_check": "This method missed its lab check, whose mark was a mean miss of 25%. On 36 shifts of a host's atom with one or two known bonds changed, r²SCAN's mean miss was 0.63 eV, or 56% of the measured shifts' mean size (59% in HSE06 and 52% in PBEsol). Of the 34 that were measured at 0.3 eV or more, it gave 33 the right sign and 1 almost no shift, but it gave the smaller shift of Si–H in silicon the wrong sign. All are lines of O, C, Si, Ge or As, so no metal's line was checked, and none was measured at a lone defect in a bulk crystal. They are of the same bond at a surface, at an interface or in a film, where its strain, screening and charge differ. Our shift was too large in 13 of the 14 where our defect was charged (mostly O–H), and too small in 15 of the 22 where it was neutral. On 6 shifts between two forms of a guest, mostly in heavily doped or implanted samples, r²SCAN's mean miss was 2.55 eV (89%), with every sign right. Most of that miss is from two shifts in SiO₂ between forms of opposite charge, which it made about 2.5 times too large.", "known_error": "In our tests in r²SCAN, a cell about twice as large moved 35 shifts at 16 charged defects by a mean 0.02 eV (1.5% of their mean size) and at most 0.08, and 12 shifts at 6 neutral ones by a mean 0.04 eV (6%) and at most 0.15, at a deep defect in silicon. A cutoff of 600 eV with harder PAW files for the light elements moved 20 shifts by a mean 0.01 eV (0.7%). Like atoms' core levels in the perfect cells differ by up to 0.04 eV, and mostly by under 0.01, so a shift of under 0.1 eV means little. Searching 61 defects again, with three times the random moves, found a lower state at 7 of their 183 stable charges (4%).", "notes": ["Al's own line isn't given, as this defect is the reference for Al's other forms in this crystal.", "In our tests on a few gas molecules, the frozen core of this PAW file for Si made Si 2p shifts about 10% larger than all-electron ΔSCF's in PySCF with bonds to F or Cl, and about 20% with bonds to O."], "lines": [{"line": "O 1s", "atom": "O2", "which": "the O whose bonds the defect changes most, or one of several such, which is on or near a site of its own, 1.7 Å from the nearest part of the defect", "neighbours_in_r²SCAN": "1 Si at 1.58 Å and 1 Al at 1.72 Å", "Bader_charge_in_r²SCAN_e": -1.63, "against": "the line of O in the perfect crystal", "shift_eV": {"r²SCAN": -1.78, "HSE06": -1.8, "PBEsol": -1.73}, "agreement_between_methods": "The three methods agree on the sign. They span 0.07 eV, or 4% of their mean size.", "parts_in_r²SCAN_eV": {"initial_state": -1.75, "screening": -0.03}, "alignment_and_images_included_in_r²SCAN_eV": -0.54, "reference_sites_in_r²SCAN": [{"neighbours": "2 Si at 1.63 Å", "Bader_charge_e": -1.64}]}, {"line": "N 1s", "atom": "N3", "which": "the N whose bonds the defect changes most, or one of several such, which is on or near a site of its own, 1.8 Å from the nearest part of the defect", "neighbours_in_r²SCAN": "2 Si at 1.68 Å and 1 Al at 1.83 Å", "Bader_charge_in_r²SCAN_e": -2.31, "against": "the line of N in the perfect crystal", "shift_eV": {"r²SCAN": -1.59, "HSE06": -1.61, "PBEsol": -1.53}, "agreement_between_methods": "The three methods agree on the sign. They span 0.08 eV, or 5% of their mean size.", "parts_in_r²SCAN_eV": {"initial_state": -1.59, "screening": 0.0}, "alignment_and_images_included_in_r²SCAN_eV": -0.54, "reference_sites_in_r²SCAN": [{"neighbours": "3 Si at 1.72 to 1.73 Å", "Bader_charge_e": -2.31}]}, {"line": "Si 2p", "atom": "Si12", "which": "of the Si at and around the defect, the one with the largest initial-state shift, which is on or near a site of its own, 3.1 Å from the nearest part of the defect", "neighbours_in_r²SCAN": "1 O at 1.58 Å and 3 N at 1.73 to 1.74 Å", "Bader_charge_in_r²SCAN_e": 3.12, "against": "the line of Si in the perfect crystal", "shift_eV": {"r²SCAN": -0.99, "HSE06": -1.0, "PBEsol": -0.97}, "agreement_between_methods": "The three methods agree on the sign. They span 0.03 eV, or 3% of their mean size.", "parts_in_r²SCAN_eV": {"initial_state": -1.01, "screening": 0.02}, "alignment_and_images_included_in_r²SCAN_eV": -0.52, "reference_sites_in_r²SCAN": [{"neighbours": "1 O at 1.63 Å and 3 N at 1.72 to 1.73 Å", "Bader_charge_e": 3.13}]}], "structure_in_r²SCAN": {"shape": "One Al lies on a 4-fold site of Si, with 1 O at 1.72 Å and 3 N at 1.83 to 1.84 Å.", "largest_force_eV_per_Å": 0.02, "triplet_above_the_closed_shell_at_this_structure_and_k_point_eV": 6.0, "nearest_and_most_shifted_atoms": {"columns": "atom, x, y and z (Å from the defect's middle), Bader charge (e), and initial-state shift (eV; N 1s, O 1s and Si 2p) from its own site in the perfect crystal, or for one of the defect's own atoms from its reference", "rows": ["Al1 0.000 0.000 0.000 +2.44 –", "O2 1.638 0.399 0.321 -1.63 -1.75", "N3 -0.391 -0.180 -1.775 -2.31 -1.59", "N4 -1.076 1.255 0.782 -2.31 -1.56", "N5 -0.391 -1.622 0.772 -2.31 -1.57", "Si6 -0.049 -1.703 2.412 +3.12 -0.90", "Si7 -1.326 1.046 -2.440 +3.13 -0.92", "Si8 -0.044 -1.685 -2.444 +3.13 -0.89", "Si9 -1.358 1.069 2.426 +3.12 -0.91", "Si10 -1.374 2.721 0.005 +3.12 -0.89", "Si11 -1.319 -2.795 0.005 +3.12 -0.88", "Si12 3.137 -0.015 0.016 +3.12 -1.01", "N13 -0.430 -0.187 3.178 -2.31 -0.69", "N14 -0.981 2.571 -1.678 -2.31 -0.69", "O15 1.532 -2.046 -2.196 -1.64 -0.67", "N16 -0.968 -2.942 -1.683 -2.31 -0.67"]}, "primitive_cell_Å": ["0.0000 0.0000 4.8559", "4.4423 2.7505 0.0000", "-4.4423 2.7505 0.0000"], "supercell_matrix": [[-2, 2, 1], [-2, -2, -1], [0, -2, 1]], "nearest_image_Å": 13.5}, "run_times": ["r²SCAN relaxation in VASP, with core levels and a triplet's single point (160 atoms): 698 s on 16 vCPUs (AMD EPYC).", "r²SCAN relaxation of the perfect cell in VASP, with core levels (160 atoms): 292 s on 16 vCPUs (AMD EPYC).", "r²SCAN single point in VASP, and its Bader charges in critic2, 2 runs (160 atoms): 290 to 393 s each on 16 vCPUs (AMD EPYC).", "r²SCAN single points without a core hole and with each, in VASP, from a semilocal warm-up, 4 runs (160 atoms): 330 to 745 s each on 16 vCPUs (AMD EPYC).", "HSE06 single point without a core hole, in VASP, from a semilocal warm-up, 2 runs (160 atoms): 838 to 1,002 s each on 16 vCPUs (AMD EPYC).", "HSE06 single point with a core hole, in VASP, from a semilocal warm-up, 6 runs (160 atoms): 564 to 900 s each on 16 vCPUs (AMD EPYC, Intel Xeon).", "PBEsol single points without a core hole and with each, in VASP, from a semilocal warm-up, 4 runs (160 atoms): 149 to 383 s each on 16 vCPUs (AMD EPYC, Intel Xeon).", "PBEsol single point without a core hole, in VASP, from a semilocal warm-up (160 atoms): 70 s on 16 vCPUs (AMD EPYC)."]}